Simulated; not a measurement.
{"formula": "ThPSe", "space_group": "P4/nmm", "property": "optical response and colour of a metal", "method": {"name": "r²SCAN", "program": "dft", "known_error": "In our tests on 21 metals, its reflectance near 633 nm missed the measured one by 4 percentage points in the median, but by 19 to 28 in copper, TiN and AuAl₂, and in an earlier test by 38 in VN."}, "notes": ["The spectrum is that of independent particles, without local fields or spin–orbit coupling. The free electrons' damping isn't calculated, but taken as 0.1 eV. The transitions between bands are smeared by 0.1 eV, and their lifetimes, which would smooth peaks and dips, are left out.", "A reflectance is a flat surface's at normal incidence, and the colour is that of its mirror reflection in daylight. They and ε are means over polarisations. The film is free-standing and has that mean ε, and the sunlight is AM1.5G. The sphere is far smaller than the wavelength, and a value for a range is a mean over photon energy. The dip is the lowest clear local minimum from 390 to 750 nm, and its place is only rough.", "The lowest plasmon is taken as the first energy at which ε₁ rises through zero with an ε₂ under 2, or under 5 if that zero is sharp. The strongest peak of energy loss can lie far higher. Over 8 eV ε₁ often grazes zero, so the plasmon can be many eV wide, and another zero could have counted. Its energy hasn't been tested against measurement.", "The remaining notes are on the crystal's structure and ground state.", "A real form can lie above another if it is made at high pressure or temperature. DFT can also misrank two forms, as r²SCAN puts rutile above anatase, and hcp Co above bcc."], "structure": {"origin_choice": 2, "cell": {"a": 4.094, "c": 8.398}, "sites": [["Th", "2c", 0.25, 0.25, 0.2504], ["P", "2a", 0.75, 0.25, 0], ["Se", "2c", 0.25, 0.25, 0.6311]], "relaxed_in": "r²SCAN", "starting_structure": "a calculated one from the Materials Project"}, "values": {"unscreened_plasma_energy_of_free_electrons_eV": 4.77, "least_unscreened_plasma_energy_over_polarisations_eV": 0.92, "polarisation_of_plasmon_and_onset": "across c", "lowest_plasmon_eV": 17.32, "interband_onset_eV": null, "reflectance_percent": {"450 nm": 30, "550 nm": 25, "633 nm": 22, "650 nm": 23}, "permittivity_at_633_nm": {"ε1": 5.9, "ε2": 3.3}, "dip_in_reflectance": {"wavelength_nm": 620, "reflectance_percent": 22}, "interband_ε2": {"0.5 eV": 9.6, "0.75 eV": 2.4, "1 eV": 1.4, "1.25 eV": 1.3, "1.5 eV": 1.9, "2 eV": 3.0, "3 eV": 6.9, "5 eV": 11}, "colour_CIELAB": {"L*": 57, "a*": 0, "b*": -9, "C*": 9}, "sunlight_absorbed_by_an_opaque_piece_percent": 54, "daylight_through_a_10_nm_film_percent": 62, "width_of_hyperbolic_range_eV": 1.11, "absorption_of_a_small_sphere_in_water_um2_per_um3": {"400 to 700 nm": 9.5, "700 to 1350 nm": 14}, "mean_interband_ε2_from_800_to_2500_nm": 2.4}, "ground_state": {"method": "r²SCAN", "program": "dft", "energy_above_hull_meV_per_atom": 53, "magnetic_order": "none"}, "notes_on_the_results": {"notes": ["The free electrons' plasma energy is 4.77 eV (5.8 across c and 0.9 along c). The plasmon is given for light polarised across c, where the crystal conducts best. That polarisation's ε₁ first rises through zero at 1.79 eV, but with an ε₂ of 3.0 that is too damped to count as a plasmon. With such a loss a zero counts only if its width is under a fifth of its energy, and this one's width is 0.49 eV. The lowest zero that is sharp, or has little loss, is the plasmon at 17.32 eV.", "Up to 8 eV, the mean ε₂ of the transitions between bands has a local peak of 16 at 4.4 eV. For light polarised across c, the ε₂ of the transitions between bands is already over 1 at 0.3 eV, the lowest energy that is looked at, so no onset is given. A clear window, in which it stays under 1 just above the plasmon, is looked for only where the plasmon lies under 5 eV.", "At 633 nm, by axis, ε is 1.8 + 3.1i across c and 14 + 3.6i along c. Depending on the polarisation, it reflects 16% across c and 34% along c, a contrast of 18 points.", "Between 0.5 and 5 eV, a small sphere of it in water absorbs with its most prominent peak at 1.56 eV, where its cross-section for each volume is 40 μm² per μm³ and ε is −3.5 + 2.8i for the polarisation that absorbs most. The sphere's plasmon needs ε₁ near −3.5 and a small ε₂.", "From 0.48 eV to 1.59 eV the crystal is hyperbolic: ε₁ is negative for one polarisation and positive for another, and in both larger in size than ε₂. The loss matters least at 0.96 eV, where ε is −29 + 5.5i across c and 11 + 0.92i along c. Its lower end is set by the positive ε₁, and just beyond it ε is 5.6 + 5.8i along c. Its upper end is set by the negative ε₁, and just beyond it ε is −2.8 + 2.9i across c.", "The remaining notes are on the crystal's structure and ground state.", "The crystal lies 53 meV per atom above another structure of this formula, one from our own calculations in space group P2_1/c."]}, "run_times": {"this_property": ["r²SCAN single point with independent-particle optics (6 atoms, 432 k-points, 64 empty bands): 14 min on 4 vCPUs (AMD EPYC)."]}}